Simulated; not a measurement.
{"formula": "CuFe2O4", "space_group": "Imma", "property": "band gap and magnetic moments under pressure", "method": {"name": "r²SCAN+U (U = 2.5 eV on Fe), from cells of slightly less and more volume with the shape and atoms relaxed, at 0 K", "program": "dft", "known_error": "In our tests of r²SCAN on nine mostly stiff crystals without moments, the gap's dE/d ln V was on average 1.0 eV from the measured one and its dE/dP 7 meV per GPa, though a soft crystal's error per GPa can be many times that, and those tests say nothing of a magnet's slopes."}, "notes": ["The remaining notes are on the crystal's structure and ground state.", "r²SCAN binds monovalent Cu in oxides too weakly against divalent Cu and the metal, by about 0.1 eV for each Cu atom in our test against measurement. So it makes Cu₂O unstable against CuO and Cu, though the real one is stable.", "r²SCAN+U can choose the wrong magnetic order, or give one to a crystal that really has none."], "caution": "The crystal's structure or ground state is in some doubt; see the notes after the results.", "values": {"gap_slope_with_pressure_meV_per_GPa": -19.5, "gap_slope_with_log_volume_eV": 3.46, "least_direct_gap_slope_with_log_volume_eV": 3.74, "log_moment_slope_with_log_volume": 0.14, "hydrostatic_bulk_modulus_GPa": 178}, "structure": {"cell": {"a": 5.76, "b": 5.819, "c": 8.852}, "sites": [["Cu", "4c", 0.25, 0.25, 0.25], ["Fe", "4a", 0, 0, 0], ["Fe", "4e", 0, 0.25, 0.6403], ["O", "8h", 0, 0.0194, 0.2352], ["O", "8i", 0.2361, 0.25, 0.9834]], "relaxed_in": "r²SCAN+U (U = 2.5 eV on Fe)", "starting_structure": "a calculated one from the Open Quantum Materials Database"}, "ground_state": {"method": "r²SCAN+U", "program": "dft", "energy_above_hull_meV_per_atom": 35, "band_gap_eV": 1.0, "magnetic_order": "ferrimagnetic"}, "notes_on_the_results": {"notes": ["With 2% less and more volume (steps of 0.02 in ln V), and the shape and atoms relaxed, in the same magnetic order, the pressure changes by +3.73 and −3.39 GPa, which is a bulk modulus of 178 GPa. Each 1% of volume changes a by 0.23%, b by 0.25% and c by 0.53%.", "The r²SCAN+U gap changes by −70 meV when squeezed and by +68 meV when stretched, so dE/d ln V is 3.46 eV and dE/dP is −19.5 meV per GPa.", "The least direct gap changes by −76 meV when squeezed and by +74 meV when stretched, so its dE/d ln V is 3.74 eV and its dE/dP is −21.0 meV per GPa.", "The integral of the spin density's size, which is 1.36 μB per atom, changes by −0.30% when squeezed and by +0.28% when stretched, so d ln m/d ln V is 0.14. The net moment doesn't change.", "The remaining notes are on the crystal's structure and ground state.", "The crystal has moments on Cu, which has no U, and in our tests on such compounds the gap in r²SCAN+U was typically a third of HSE06's."]}, "run_times": {"this_property": ["r²SCAN+U relaxation in a fixed cell, 6 runs (14 atoms, 245 k-points, spin-polarised): from 11 s (1 step) to 21 s (4 steps) on 16 vCPUs (AMD EPYC), summing to 1.7 min.", "r²SCAN+U single point with band energies, 3 runs (14 atoms, 245 k-points, bands at 58 k-points, spin-polarised): 12 to 14 s each on 16 vCPUs (AMD EPYC), summing to 39 s.", "Together these used 38 vCPU-minutes."]}}